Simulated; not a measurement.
{"formula": "K2LaNpTe4", "space_group": "P2/m", "property": "magnetic ground state among collinear orders", "method": {"name": "r²SCAN+rVV10", "program": "dft", "known_error": "On compounds of Ce, Yb and the actinides in our tests, it told rightly whether a magnet has a net moment or is an antiferromagnet in 29 of 41, and gave moments to 30 of 43 that have no magnetic order."}, "notes": ["The moments are spins alone, and a site's is that within a sphere whose radius is about 0.4 of its atom's shortest bond.", "A label such as Te2 counts that element's sites, in the structure's order.", "A partly filled 5f shell has several states in r²SCAN, and a calculation can end in one that is up to 0.1 eV per atom above the lowest, with another gap and another ranking of the magnetic orders.", "The moments on neptunium are the spins alone, without the orbital moment, which opposes the spin and is usually as large or larger. The real moments on neptunium, and their order, may be quite different, or they may vanish.", "Spin–orbit coupling, which is left out, splits the 5f bands of neptunium, and may change the band gap markedly.", "With moments on an open 5f shell, the gap in r²SCAN+rVV10 was typically one to two thirds of HSE06's in our tests, both without spin–orbit coupling, which may narrow them."], "caution": "Some of these results are doubtful; see the notes after them.", "structure": {"cell": {"a": 8.029, "b": 4.637, "c": 8.513, "beta": 108.33}, "sites": [["K", "1a", 0, 0, 0], ["K", "1e", 0.5, 0.5, 0], ["La", "1f", 0, 0.5, 0.5], ["Np", "1g", 0.5, 0, 0.5], ["Te", "2m", 0.2444, 0, 0.72], ["Te", "2n", 0.2654, 0.5, 0.2826]], "relaxed_in": "r²SCAN+rVV10", "starting_structure": "a calculated one from the Alexandria database"}, "values": {"magnetic_order": "ferromagnetic", "kind_of_order_is_decided_in_this_method": false, "net_moment_μB_per_formula_unit": 4.0, "magnetisation_T": 0.15, "site_moments_μB": {"Np": 3.86, "Te2": -0.03}, "list_of_orders": [{"order": "spins opposed in none of the Np–Np pairs at 4.64 Å, all at 8.03 Å and none at 8.51 Å", "energy_meV_per_magnetic_atom": -0.1}, {"order": "spins opposed in none of the Np–Np pairs at 4.64 Å, all at 8.03 Å and half at 8.51 Å", "energy_meV_per_magnetic_atom": -0.1}, {"order": "spins opposed in none of the Np–Np pairs at 4.64 Å, all at 8.03 Å and all at 8.51 Å", "energy_meV_per_magnetic_atom": -0.1}, {"order": "spins opposed in none of the Np–Np pairs at 4.64 Å, half at 8.03 Å and none at 8.51 Å", "energy_meV_per_magnetic_atom": 0.0}, {"order": "parallel spins", "energy_meV_per_magnetic_atom": 0}, {"order": "spins opposed in all of the Np–Np pairs at 4.64 Å, all at 8.03 Å and none at 8.51 Å", "energy_meV_per_magnetic_atom": 5.6}]}, "ground_state": {"method": "r²SCAN+rVV10", "program": "dft", "energy_above_hull_meV_per_atom": null}, "notes_on_the_results": {"notes": ["By their coarse meshes of k-points, the list's energies can be several meV off.", "The magnetic order is undecided, since the lowest states are too close to rank with confidence. One of them has opposed spins and no net moment, and the values are for another.", "No state is clearly lower than this one, of those found from 12 collinear starts. The list's distances and energies, per Np, are from rougher runs with fewer k-points, on the structure relaxed from parallel spins. With the full k-points, and relaxed only where that promised a gain, the best other state lies 0.1 meV per Np lower. That is so slight that parallel spins are shown by convention. The gap depends on the order: in r²SCAN+rVV10 and on the same k-points, another state, with opposed spins and no net moment, has a gap that is 0.18 eV wider. The list leaves out further states.", "The f electrons can settle in several states here, and a plain start needn't reach the lowest. So after a first relaxation and search of the magnetic orders, the DFT code searched for it, on coarse settings and with no symmetry imposed. The r²SCAN+rVV10 structure and order were then found again, starting from that search's orbitals, which have less symmetry than the structure that is given, as the final ones may. A lower state may still exist, as in a larger cell. The starts and orders that this record tells of are the second search's. Each search of the orbitals was also tried with a negligible U, of 10⁻⁶ eV, which can change where it ends. The crystal isn't compared with competing phases, since their orbitals weren't searched in that way. The ground state wasn't run with spin–orbit coupling."]}}